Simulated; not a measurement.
{"formula": "TbO(OH)", "space_group": "P2_1/m", "property": "band gap under pressure", "method": {"name": "r²SCAN, from cells of slightly less and more volume with the shape and atoms relaxed, at 0 K", "program": "our DFT code", "known_error": "In our tests of r²SCAN on nine mostly stiff crystals without moments, the gap's dE/d ln V was on average 1.0 eV from the measured one and its dE/dP 7 meV per GPa, though a soft crystal's error per GPa can be many times that; none of those tests used our PAW files with 4f in the core."}, "notes": ["With 4f held in the core, the band edges are those of the other electrons, and the real crystal may have a 4f level between them.", "The remaining notes are on the crystal's structure and ground state.", "Tb is calculated as trivalent, with its 4f electrons held in the core, so their moment and levels are left out. Its PAW file is pslibrary's, regenerated with an added f projector that was set by agreement with VASP.", "Tb's filled 4f level can really lie above the anions' bands, and narrow the gap greatly.", "The gap in r²SCAN is usually too narrow, unless a real 4f level lies inside it."], "structure": {"cell": {"a": 4.314, "b": 3.661, "c": 6.001, "beta": 108.97}, "sites": [["Tb", "2e", 0.1668, 0.25, 0.3104], ["O", "2e", 0.7345, 0.25, 0.4508], ["O", "2e", 0.7489, 0.25, 0.9382], ["H", "2e", 0.5196, 0.25, 0.9221]], "relaxed_in": "r²SCAN", "starting_structure": "a calculated one from the Materials Project"}, "values": {"gap_slope_with_pressure_meV_per_GPa": 26.4, "gap_slope_with_log_volume_eV": -3.12, "least_direct_gap_slope_with_log_volume_eV": -3.23, "hydrostatic_bulk_modulus_GPa": 118}, "ground_state": {"method": "r²SCAN", "program": "our DFT code", "energy_above_hull_meV_per_atom": 0, "band_gap_eV": 4.61, "magnetic_order_without_4f_moments": "none"}, "notes_on_the_results": {"notes": ["With 2% less and more volume (steps of 0.02 in ln V), and the shape and atoms relaxed, the pressure changes by +2.46 and −2.26 GPa, which is a bulk modulus of 118 GPa. Each 1% of volume changes a by 0.31%, b by 0.39% and c by 0.32%, and the angles too.", "The r²SCAN gap changes by +63 meV when squeezed and by −62 meV when stretched, so dE/d ln V is −3.12 eV and dE/dP is 26.4 meV per GPa.", "The least direct gap changes by +65 meV when squeezed and by −64 meV when stretched, so its dE/d ln V is −3.23 eV and its dE/dP is 27.4 meV per GPa."]}, "run_times": {"this_property": ["Our DFT code, r²SCAN relaxation in a fixed cell, 7 runs (8 atoms, 420 k-points): from 7 s to 10 s (both of those: 3 steps) on 16 vCPUs (AMD EPYC), summing to 65 s.", "Our DFT code, r²SCAN single point with band energies, 3 runs (8 atoms, 96 k-points, bands at 101 k-points): 8 to 9 s each on 4 vCPUs (AMD EPYC), summing to 25 s.", "Together these used 19 vCPU-minutes."]}}